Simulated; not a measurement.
{"formula": "HfMn2Pt8", "space_group": "C2/m", "property": "plasma frequency and Fermi velocity", "method": {"name": "r²SCAN", "program": "The DFT code and BoltzTraP2 26.3.1", "known_error": "In our tests on 28 metals, its plasma frequencies missed the measured ones by 13% in the median and were mostly too high, most of all in the magnets Fe and FeSn, at 1.7 and 2.6 times the measured."}, "notes": ["BoltzTraP2 interpolated the bands from 3692 irreducible k-points. The sums over the Fermi surface are at 300 K, without spin–orbit coupling. The plasma frequency is Drude's, unscreened. All electrons are taken to have one mean free path λ, which isn't calculated. Correlations that make electrons heavier are left out.", "These are the figures of the magnetic order that is given, and can change much with that order.", "The remaining notes are on the crystal's structure and ground state.", "r²SCAN can give a metal moments that are too large, or that the real one lacks, and can choose the wrong order."], "values": {"plasma_frequency_eV": 2.28, "rms_fermi_velocity_1e5_m_per_s": 2.28, "resistivity_times_mean_free_path_1e-16_ohm_m2": 24.6, "lowest_plasma_frequency_eV": 2.13, "highest_plasma_frequency_eV": 2.48, "resistivity_times_mean_free_path_along_best_axis_1e-16_ohm_m2": 21.3, "resistivity_times_mean_free_path_along_worst_axis_1e-16_ohm_m2": 28.7}, "structure": {"cell": {"a": 14.196, "b": 3.979, "c": 6.294, "beta": 106.6}, "sites": [["Hf", "2a", 0, 0, 0], ["Mn", "4i", 0.2752, 0, 0.3585], ["Pt", "4i", 0.0954, 0, 0.4529], ["Pt", "4i", 0.1829, 0, 0.9198], ["Pt", "4i", 0.3615, 0, 0.811], ["Pt", "4i", 0.4522, 0, 0.2778]], "relaxed_in": "r²SCAN", "starting_structure": "a calculated one from the Alexandria database"}, "ground_state": {"method": "r²SCAN", "program": "dft", "energy_above_hull_meV_per_atom": 96, "magnetic_order": "antiferromagnetic"}, "notes_on_the_results": {"notes": ["The plasma frequency is 2.48 eV at 25° from c, 2.21 at 16° from [101] and 2.13 along b, with a root mean square of 2.28. On their own k-mesh, these sums have 0.59 states per eV and atom at the Fermi level.", "The resistivity times λ is 21.3 × 10⁻¹⁶ Ω m² at 11° from c, 24.8 along b and 28.7 at 11° from the normal to the bc plane, with a harmonic mean of 24.6."]}, "run_times": {"this_property": ["r²SCAN single point with band energies, 31 runs (22 atoms, 300 k-points, spin-polarised): from 2.0 min (bands at 69 k-points) to 5.9 min (bands at 265 k-points) on 16 vCPUs (Intel Xeon), summing to 1.9 h.", "BoltzTraP2, band interpolation and Boltzmann transport, 4 runs (22 atoms, 24 bands): from 3 s (69 irreducible k-points) to 11 s (1,326 irreducible k-points) on 4 vCPUs (AMD EPYC), summing to 22 s.", "BoltzTraP2, band interpolation and Boltzmann transport (22 atoms, 24 bands, 3,692 irreducible k-points): 32 s on 32 vCPUs (AMD EPYC).", "Together these used 31 vCPU-hours."]}}